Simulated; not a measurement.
{"formula": "YCo2As2", "space_group": "I4/mmm", "property": "magnetic ground state among collinear orders", "method": {"name": "r²SCAN", "program": "dft", "known_error": "On metals of V to Ni other than oxides and halides in our tests, it told rightly whether a magnet has a net moment or is an antiferromagnet in 82 of 96, made strong magnets' net moments 14% too large on average, and gave moments to 13 of 22 that have no magnetic order. Its competing phases and elements may have used any of our builds. Put on one zero, their energies agreed within 0.13 meV per atom in nine of ten, but about one magnetic run in fifty ended in another state."}, "notes": ["The moments are spins alone, and a site's is that within a sphere whose radius is about 0.4 of its atom's shortest bond.", "The polarisation is averaged over about 0.1 eV.", "Moments that are too large can reverse the polarisation's sign, as they do in iron.", "r²SCAN puts the magnetic metals Cr, Fe and Co too low in energy beside many of their compounds, so one that has been made can seem unstable, most of all where that element is among its competing phases.", "In our tests r²SCAN made most magnetic metals' net moments too large, a few by over half. A weak moment can be several times too large, and even a large one may not be real."], "caution": "Some of these results are doubtful; see the notes after them.", "structure": {"cell": {"a": 3.988, "c": 9.867}, "sites": [["Y", "2a", 0, 0, 0], ["Co", "4d", 0, 0.5, 0.25], ["As", "4e", 0, 0, 0.368]], "relaxed_in": "r²SCAN", "starting_structure": "a calculated one from the Open Quantum Materials Database"}, "values": {"magnetic_order": "ferromagnetic", "kind_of_order_is_decided_in_this_method": true, "net_moment_μB_per_formula_unit": 1.71, "magnetisation_T": 0.25, "site_moments_μB": {"Co": 0.92}, "spin_polarisation_at_fermi_level_percent": 1, "list_of_orders": [{"order": "parallel spins", "energy_meV_per_magnetic_atom": 0}, {"order": "spins opposed in none of the Co–Co pairs at 2.82 Å and all at 4.93 Å", "energy_meV_per_magnetic_atom": 4.3}, {"order": "spins opposed in 1/4 of the Co–Co pairs at 2.82 Å and none at 4.93 Å", "energy_meV_per_magnetic_atom": 47}, {"order": "spins opposed in half of the Co–Co pairs at 2.82 Å and none at 4.93 Å", "energy_meV_per_magnetic_atom": 78}, {"order": "spins opposed in all of the Co–Co pairs at 2.82 Å and none at 4.93 Å (0.5 μB on Co)", "energy_meV_per_magnetic_atom": 190}]}, "ground_state": {"method": "r²SCAN", "program": "dft", "energy_above_hull_meV_per_atom": 102}, "notes_on_the_results": {"notes": ["By their coarse meshes of k-points, the list's energies can be several meV off.", "This is the lowest state found from ten collinear starts. The list's distances and energies, per Co, are from rougher runs with fewer k-points, on the structure relaxed from parallel spins. With the two compared states relaxed and with the full k-points, the best other state lies 4.5 meV per Co higher. The list leaves out further states, from +100 up."]}}